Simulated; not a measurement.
{"formula": "Li4GeTcO6", "space_group": "C2", "property": "Bader charges", "method": {"name": "r²SCAN, with Bader's analysis of the density", "program": "our DFT code", "known_error": "In our tests on over 100 crystals, our DFT code's and VASP's mean charges of an element differed by 0.01 e in the median, and by about 0.3 e at most, in perchlorates, where our DFT code's match a calculation with all the electrons."}, "notes": ["A Bader charge is not an oxidation state: in a salt it's usually smaller, and in an alloy it also counts how the atoms share the space.", "Our own script averages the atoms' charges, and gives any maximum of the density on a bond between two like atoms of a non-metal or metalloid to those atoms.", "The remaining notes are on the crystal's structure and ground state.", "r²SCAN can choose the wrong magnetic order, or give one to a crystal that really has none."], "caution": "The crystal's structure or ground state is in some doubt; see the notes after the results.", "values": {"mean_charges_e": {"Li": 0.9, "Ge": 2.47, "Tc": 2.05, "O": -1.35}, "mean_basin_volumes_Å3": {"Li": 2.9, "Ge": 6.1, "Tc": 10.4, "O": 13.0}}, "structure": {"cell": {"a": 5.078, "b": 8.79, "c": 5.065, "beta": 109.66}, "sites": [["Li", "2a", 0, 0, 0], ["Li", "2a", 0, 0.3213, 0], ["Li", "2a", 0, 0.671, 0], ["Li", "2b", 0, 0.1621, 0.5], ["Ge", "2b", 0, 0.8297, 0.5], ["Tc", "2b", 0, 0.4955, 0.5], ["O", "4c", 0.2212, 0.6703, 0.7293], ["O", "4c", 0.2354, 0.8357, 0.2754], ["O", "4c", 0.2419, 0.981, 0.7271]], "relaxed_in": "r²SCAN", "starting_structure": "a calculated one from the Open Quantum Materials Database"}, "ground_state": {"method": "r²SCAN", "program": "our DFT code", "energy_above_hull_meV_per_atom": 21, "magnetic_order": "antiferromagnetic"}, "notes_on_the_results": {"notes": ["The remaining notes are on the crystal's structure and ground state.", "A non-collinear magnetic order, of which none was calculated, is likely to be lower.", "Without a U, the gap in r²SCAN of a compound with moments on an open d shell can be several times too narrow."]}, "run_times": {"this_property": ["Our DFT code, r²SCAN single point with Bader charges (24 atoms, 180 k-points, spin-polarised): 46 s on 16 vCPUs (Intel Xeon)."]}}